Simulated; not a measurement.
{"formula": "Ag2CdZn3Ga2S8", "space_group": "P1", "property": "Pockels effect", "method": {"name": "r²SCAN perturbation theory for χ⁽²⁾, the Raman tensors, the Born charges and the vibrations at Γ, in a clamped cell at 0 K and at low optical frequency", "program": "The DFT code, with our own scripts for combining those by Veithen, Gonze and Ghosez's formula", "known_error": "In our tests on ten bulk crystals with gaps over 1.5 eV in r²SCAN, a main entry was typically 16% from the measured one and 0.6 to 1.3 times it, but three or four times off against films of AlN and GaN, and other entries were rougher."}, "notes": ["r is in Voigt's notation, with x, y and z along a, b and c. Symmetry gives the entries that aren't listed, and all change sign in the inverted crystal.", "Each largest value is over all polarisations of the light and directions of the field. The field's sense, which isn't given, is the one that makes r positive, and its parts' signs follow that.", "A field E changes the refractive index n by −n³rE/2.", "The electrons' and the ions' parts are given for the six largest entries only.", "The remaining notes are on the crystal's structure and ground state.", "r²SCAN puts Cu's and Ag's filled d levels too high, so such a compound's gap is typically 0.6 to 1.1 eV too narrow, and can close."], "structure": {"cell": {"a": 6.421, "b": 6.683, "c": 7.917, "alpha": 90.15, "beta": 90.03, "gamma": 89.86}, "sites": [["Ag", "1a", 0, 0, 0], ["Ag", "1a", 0.4882, 0.3203, 0.515], ["Cd", "1a", 0.9903, 0.4999, 0.2605], ["Zn", "1a", 0.4889, 0.8412, 0.2557], ["Zn", "1a", 0.4868, 0.833, 0.7584], ["Zn", "1a", 0.9888, 0.4995, 0.7581], ["Ga", "1a", 0.4896, 0.3445, 1.0032], ["Ga", "1a", 0.985, 0.9879, 0.5137], ["S", "1a", 0.3424, 0.9647, 0.5087], ["S", "1a", 0.3532, 0.5067, 0.775], ["S", "1a", 0.3851, 0.5047, 0.2431], ["S", "1a", 0.3915, 0.0129, 0.0058], ["S", "1a", 0.8438, 0.3524, 0.9934], ["S", "1a", 0.8523, 0.8547, 0.2726], ["S", "1a", 0.8528, 0.823, 0.7412], ["S", "1a", 0.8839, 0.3138, 0.5241]], "relaxed_in": "r²SCAN", "starting_structure": "a calculated one from the Materials Project"}, "values": {"largest_r_pm_per_V": 2.76, "largest_n3r_pm_per_V": 38.7, "largest_n3r_over_the_permittivity_along_the_field_pm_per_V": 4.31, "of_the_largest_r": {"light_polarised": "along a", "field": "at θ = 85° from z and φ = 180° from x", "electrons_part_pm_per_V": 1.81, "ions_part_pm_per_V": 0.94, "clamped_permittivity_along_the_field": 8.97, "vibrations_that_give_most": [{"frequency_cm-1": 255, "part_pm_per_V": 0.26, "kinetic_energy": "89% on S"}]}, "r_pm_per_V": {"r11": -2.74, "r31": 1.3, "r21": 1.27, "r62": 1.23, "r53": 1.15, "r23": -0.32, "r42": -0.31, "r13": 0.24, "r51": 0.23, "r22": 0.12, "r43": -0.06, "r41": -0.03, "r52": -0.03, "r32": -0.02, "r12": -0.02, "r63": -0.01, "r61": 0.01, "r33": -0.01}, "electrons_parts_pm_per_V": {"r11": -1.8, "r31": 0.64, "r21": 0.69, "r62": 0.67, "r53": 0.63, "r23": -0.33}, "ions_parts_pm_per_V": {"r11": -0.94, "r31": 0.66, "r21": 0.58, "r62": 0.56, "r53": 0.52, "r23": 0.02}, "refractive_indices_for_light_polarised": {"at θ = 76° from z and φ = 89° from x": 2.382, "at θ = 16° from z and φ = −63° from x": 2.391, "at θ = 83° from z and φ = −179° from x": 2.413}}, "ground_state": {"method": "r²SCAN", "program": "dft", "energy_above_hull_meV_per_atom": 8, "magnetic_order": "none"}, "notes_on_the_results": {"notes": ["The electrons' response keeps r²SCAN's own gap, which is about 2.0 eV on its k-mesh, though a mesh can miss the band edges. The cell is clamped, as above its acoustic resonances, so the part that a piezoelectric strain adds is left out.", "The product n³r is largest for about the same light and field as r.", "The ratio of n³r to the clamped permittivity along the field is largest for about the same light and field as r."]}, "run_times": {"this_property": ["r²SCAN DFPT Raman tensors and χ⁽²⁾ with their ground state (16 atoms, 48 k-points, 180-point k-mesh for the density and further k-points of its own for the field's response): 16 min on 16 vCPUs (AMD EPYC).", "r²SCAN DFPT Γ-point phonons, permittivity and Born charges with their ground state (16 atoms, 48 k-points, further k-points of its own for the field's response): 3.4 min on 16 vCPUs (AMD EPYC).", "Together these used 5.3 vCPU-hours."]}}